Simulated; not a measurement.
{"formula": "Ba4InN", "space_group": "Cmcm", "property": "electric field gradients and quadrupole couplings", "method": {"name": "r²SCAN+rVV10", "program": "dft", "known_error": "In our tests on 74 crystals, none a known magnet or with a U, 83 quadrupole couplings lay typically 10% from the measured ones, but small ones can be far off, and in four salts with nearly degenerate d orbitals Fe's Mössbauer splittings were mostly 1.6 to 3 times too large."}, "notes": ["Spin–orbit coupling is left out, which can move the gradients at and beside In. In our tests it moved some heavy elements' by next to nothing, and Bi's in Bi₂Se₃ by over half.", "The gradients are those of the magnetic state, whose order, uneven filling of the orbitals or slight distortion can give a site a gradient or an asymmetry that the structure's symmetry forbids.", "The remaining notes are on the crystal's structure and ground state.", "r²SCAN+rVV10 can give a metal moments that are too large, or that the real one lacks, and can choose the wrong order."], "caution": "Some of these results are doubtful; see the notes after them.", "structure": {"cell": {"a": 5.613, "b": 20.9, "c": 7.799}, "sites": [["Ba", "4a", 0, 0, 0], ["Ba", "4c", 0, 0.4177, 0.25], ["Ba", "8f", 0, 0.1782, 0.5016], ["In", "4c", 0, 0.6016, 0.25], ["N", "4c", 0, 0.9007, 0.25]], "relaxed_in": "r²SCAN+rVV10", "starting_structure": "a calculated one from the Alexandria database"}, "values": {"sites": null}, "ground_state": {"method": "r²SCAN+rVV10", "program": "dft", "energy_above_hull_meV_per_atom": 15, "magnetic_order": "ferromagnetic"}, "notes_on_the_results": {"notes": ["The gradients are for atoms at rest. Vzz is the tensor's principal value of largest size, in 10²¹ V/m², and η its asymmetry. C_Q is the size of eQVzz/h, for ¹¹⁵In, which has spin 9/2 and Q = +772 mb (Stone, IAEA, INDC(NDS)-0833, 2021). A site's number counts its element's sites in the structure's order. None is given as a value, since a gradient at In didn't settle.", "The gradient at In didn't settle, since its Vzz of about +4.30 changes by 2.46 on a coarser mesh of k-points.", "Vzz at other sites: Ba1 −21.7, Ba2 −21.6, Ba3 −11.2, N +0.80.", "At another element's site that isn't called unsure, a coarser mesh of k-points may change the gradient by up to a quarter, or by 0.04 × 10²¹ V/m² where it is small."]}, "run_times": {"this_property": ["r²SCAN+rVV10 single point with electric field gradients, 2 runs (12 atoms, spin-polarised): 1.8 min (200 k-points) and 2.6 min (384 k-points) on 16 vCPUs (AMD EPYC)."]}}